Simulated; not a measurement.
{"material": "amorphous SiO₂/largely crystalline HfO₂ with an oxide layer of 50% Mo and 50% Pm", "family": "dipole layers between amorphous silica and largely crystalline hafnia", "design": {"dopant": "Mo", "codopant": "Pm", "share": 50}, "added_cations_1e14_per_cm2": {"Mo": 3.63, "Pm": 3.63}, "method": "Learned potentials made this structure. NEP89 quenched the two films, and PET-MAD relaxed them, and then, with every mass set to 25 u, melted the middle of the stack at 5000 K, held it at 3200 K for 4.5 ps, cooled it to 1400 K in 9 ps and then to 100 K, and relaxed it. r²SCAN in our DFT code at 500 eV (PAW, Γ point, dipole correction) then relaxed it for up to 12 steps, towards 0.12 eV/Å. Atoms tagged 0 stayed where the potentials put them, and those tagged 2 moved as one body. The undoped stacks' and crystalline oxides' values were calculated beforehand in our DFT code, with the same PAW files. A threshold shift is the vacuum step of a blank, which is the same stack with a layer of HfO₂, less this stack's. The learned potential is poor for open 4f shells, so it melted La in place of Pm, and only the DFT relaxation tells the two apart. There Pm is trivalent, with its 4f electrons held in the core, so their levels are left out of the gap.", "check_against_measurements": "This method missed its check: for six elements, differences between mean shifts were 0.32 V off, where 0.25 was allowed and predicting no change gives 0.44. That supports a large change's direction, and not its size. The other quantities are unchecked. No measured shift was compared for Mo. No measured shift was compared for Pm.", "limits": "There is no silicon channel, gate metal or fixed charge, and the layer was put at the interface by hand. The potentials have no explicit long-range electrostatics. PET-MAD's energies favour large dipoles more than r²SCAN's do, so it probably exaggerates differences between layers. The slab's free faces can set its gap. The melt's height is fixed by an assumed volume for each oxide, which the added thickness mostly repeats.", "note": "This is one small glass. Its step scatters from glass to glass by 0.6 to 1.2 V, depending on the layer, so only the mean of many is a prediction. A state's shares are as our DFT code divides it among the atoms, and another division would give other shares.", "caution": "Some of these results are doubtful; see the notes after them.", "zero_of_the_shifts": "The blank only adds HfO₂ to HfO₂, which should shift nothing, yet its vacuum step lies 0.26 ± 0.05 V from that of the stack with no layer, for an unknown cause. So the zero of these shifts is unsure by about that much, and those from the blank were mostly more negative than the measured ones.", "threshold_shift_of_all_cells_V": {"mean": -0.366, "standard_error": 0.074, "cells": 124, "mean_from_the_stack_with_no_layer": -0.095}, "r2SCAN": {"vacuum_step_hafnia_less_silica_eV": -1.595, "slab_gap_eV": 1.718, "highest_filled_state_shares": {"O": 0.95, "Si": 0.04, "Hf": 0.0, "Pm": 0.0, "Mo": 0.01}, "lowest_empty_state_shares": {"O": 0.37, "Si": 0.0, "Hf": 0.05, "Pm": 0.0, "Mo": 0.58}, "threshold_shift_V": 0.619, "largest_force_left_eV_per_angstrom": 0.12, "dopants": {"Mo": {"effective_coordination_number": 4.25, "oxygen_bond_angstrom": 1.812, "share_of_its_oxygens_on_Si": 0.05, "share_of_its_oxygens_on_Hf": 0.65}, "Pm": {"effective_coordination_number": 5.29, "oxygen_bond_angstrom": 2.37, "share_of_its_oxygens_on_Si": 0.25, "share_of_its_oxygens_on_Hf": 0.55}}, "Si_O_Si_bridges": 46, "oxygens_on_one_Si": 4, "O_O_bonds": 0}, "structure_from_the_learned_potentials": {"cell_angstrom": [10.5, 10.5, 30.0], "elements": "O O O O O O Si O Si Si Si O O O O O Si Si Si O O O O O O Si Si Si O O O Si O O O O Si O O O O Si O O O O Si Si O O Si Si O O Si O O O O O Si Si Si Si O O O Si O O O Si O O Hf O O Hf O Hf O O O Hf O Hf O O O O Hf O Hf Hf Hf Hf O O O O O O Hf O O O Hf O Hf O O O O Hf O O Hf Hf O O O Hf O O Hf O Hf O O O Hf Hf O O O Hf Hf O O O O Hf O O Pm Mo O Mo O O O O Pm Mo O O O O O O O O Mo O O O O Pm O Pm", "tags": "10111001101101000101001001100010000101111001000010001111001111100101010121112212222122111221211121121122211112112222121221122112211122122111222111111111111111111111111111", "positions_angstrom": [[7.877, 2.54, 9.849], [5.072, 6.774, 6.404], [6.052, 5.712, 9.586], [7.885, 4.489, 11.548], [0.366, 8.374, 11.961], [7.881, 7.636, 6.066], [1.552, 8.604, 6.409], [6.565, 8.248, 10.727], [4.439, 5.546, 9.617], [4.148, 9.952, 6.241], [7.278, 9.68, 11.058], [3.971, 6.971, 10.195], [2.979, 3.093, 6.311], [3.314, 2.491, 12.277], [3.766, 5.393, 8.133], [9.77, 1.144, 8.498], [4.413, 2.364, 6.542], [5.059, 9.527, 12.995], [8.202, 1.289, 8.902], [4.047, 4.395, 10.679], [1.189, 4.68, 7.892], [5.832, 3.13, 6.234], [2.652, 8.962, 11.009], [2.469, 7.542, 7.273], [9.342, 5.638, 5.345], [0.763, 6.843, 11.514], [3.148, 0.947, 11.828], [9.357, 4.074, 5.792], [6.7, 7.83, 8.258], [0.802, 9.751, 7.272], [0.952, 6.666, 9.882], [0.252, 5.694, 8.754], [4.373, 0.968, 5.694], [9.897, 6.681, 7.753], [2.63, 5.498, 5.81], [8.396, 6.666, 10.114], [3.447, 0.871, 8.695], [8.334, 2.051, 12.44], [0.496, 9.903, 9.86], [5.9, 2.768, 11.602], [10.087, 5.86, 11.998], [7.42, 2.819, 6.514], [1.883, 1.278, 8.512], [2.246, 6.616, 12.158], [0.444, 3.66, 5.704], [4.423, 2.023, 8.13], [1.805, 4.212, 6.436], [0.62, 0.262, 8.512], [2.958, 0.543, 16.408], [3.784, 10.035, 7.834], [9.432, 7.019, 6.213], [6.34, 7.835, 6.68], [3.793, 0.082, 13.061], [9.868, 4.669, 9.664], [6.912, 7.095, 9.666], [6.001, 10.328, 11.921], [8.34, 2.939, 5.106], [7.462, 1.465, 7.447], [4.474, 8.058, 12.613], [3.67, 0.767, 10.31], [4.549, 3.56, 11.994], [9.015, 5.366, 10.857], [3.38, 7.61, 11.528], [3.541, 6.37, 6.858], [8.438, 3.956, 7.19], [7.593, 10.469, 9.655], [2.795, 9.296, 5.536], [7.519, 2.908, 11.396], [5.598, 9.187, 6.116], [1.533, 0.497, 12.046], [0.24, 7.899, 5.669], [1.17, 9.573, 11.254], [7.767, 3.098, 22.876], [8.832, 10.263, 19.342], [4.914, 8.389, 19.348], [8.958, 1.257, 21.244], [7.766, 10.099, 22.876], [3.928, 1.344, 23.373], [3.867, 4.862, 21.303], [1.262, 6.593, 24.468], [7.81, 1.346, 24.833], [10.294, 6.595, 23.074], [10.294, 3.095, 23.076], [7.599, 2.919, 20.493], [2.557, 4.844, 24.844], [1.263, 3.093, 24.469], [3.48, 8.396, 21.157], [5.921, 5.961, 15.349], [6.457, 1.431, 20.989], [7.81, 4.846, 24.831], [6.517, 3.093, 24.463], [6.079, 10.008, 19.052], [9.18, 4.844, 23.361], [3.017, 3.117, 20.621], [7.272, 10.127, 20.752], [8.556, 0.537, 17.374], [0.116, 1.344, 24.889], [3.24, 9.802, 18.984], [1.349, 9.125, 15.301], [5.37, 1.343, 24.894], [8.925, 6.62, 19.128], [6.241, 8.291, 20.973], [1.263, 10.093, 24.469], [0.116, 4.845, 24.89], [2.516, 6.597, 22.887], [0.786, 7.017, 20.082], [2.573, 6.421, 20.796], [8.934, 5.034, 21.241], [5.195, 5.069, 18.692], [10.293, 10.093, 23.078], [0.603, 9.913, 20.258], [9.737, 3.101, 19.777], [5.041, 10.094, 23.081], [6.517, 6.593, 24.462], [2.557, 1.347, 24.845], [5.37, 8.343, 24.894], [2.692, 9.268, 17.083], [9.18, 1.344, 23.361], [3.72, 1.279, 21.236], [2.515, 3.098, 22.886], [7.768, 6.598, 22.876], [7.517, 6.645, 20.64], [3.77, 6.585, 19.242], [2.558, 8.346, 24.843], [3.929, 8.343, 23.371], [8.832, 8.324, 21.11], [9.94, 8.43, 19.268], [5.37, 4.844, 24.894], [7.809, 8.345, 24.83], [4.474, 8.399, 17.169], [2.503, 10.229, 20.807], [10.268, 5.162, 19.736], [0.116, 8.342, 24.891], [5.041, 3.094, 23.081], [6.283, 6.923, 18.78], [6.517, 10.092, 24.463], [9.181, 8.344, 23.36], [6.912, 0.372, 16.36], [8.884, 8.838, 17.337], [1.345, 1.682, 20.726], [5.041, 6.593, 23.079], [3.928, 4.843, 23.372], [2.515, 10.1, 22.887], [5.987, 4.147, 17.181], [1.414, 1.046, 14.828], [10.227, 8.392, 15.914], [10.401, 6.724, 15.862], [10.3, 1.29, 19.882], [4.562, 3.234, 19.332], [4.481, 2.876, 15.644], [8.873, 8.656, 14.807], [0.024, 1.185, 18.145], [7.889, 0.466, 13.92], [5.649, 4.152, 15.127], [3.311, 4.972, 17.26], [2.25, 2.745, 18.508], [8.465, 9.699, 12.097], [4.821, 4.38, 13.361], [9.72, 0.664, 15.68], [5.884, 9.379, 14.348], [6.642, 4.73, 20.166], [7.632, 2.032, 18.577], [1.898, 3.939, 17.258], [0.439, 4.823, 17.808], [7.076, 3.281, 14.763], [1.548, 4.61, 20.476], [1.528, 3.233, 15.686], [6.549, 8.053, 16.138], [0.845, 8.608, 17.728], [5.297, 1.654, 17.619]]}, "structure_after_r2SCAN": {"cell_angstrom": [10.5, 10.5, 30.0], "elements": "O O O O O O Si O Si Si Si O O O O O Si Si Si O O O O O O Si Si Si O O O Si O O O O Si O O O O Si O O O O Si Si O O Si Si O O Si O O O O O Si Si Si Si O O O Si O O O Si O O Hf O O Hf O Hf O O O Hf O Hf O O O O Hf O Hf Hf Hf Hf O O O O O O Hf O O O Hf O Hf O O O O Hf O O Hf Hf O O O Hf O O Hf O Hf O O O Hf Hf O O O Hf Hf O O O O Hf O O Pm Mo O Mo O O O O Pm Mo O O O O O O O O Mo O O O O Pm O Pm", "tags": "10111001101101000101001001100010000101111001000010001111001111100101010121112212222122111221211121121122211112112222121221122112211122122111222111111111111111111111111111", "positions_angstrom": [[7.851, 2.526, 9.852], [5.072, 6.774, 6.404], [6.058, 5.686, 9.568], [7.904, 4.469, 11.552], [0.392, 8.368, 11.962], [7.881, 7.636, 6.066], [1.552, 8.604, 6.409], [6.536, 8.228, 10.7], [4.444, 5.533, 9.604], [4.148, 9.952, 6.241], [7.287, 9.648, 10.978], [3.989, 6.949, 10.211], [2.979, 3.093, 6.311], [3.315, 2.499, 12.276], [3.766, 5.393, 8.133], [9.77, 1.144, 8.498], [4.413, 2.364, 6.542], [5.106, 9.541, 12.95], [8.202, 1.289, 8.902], [4.027, 4.34, 10.602], [1.189, 4.68, 7.892], [5.832, 3.13, 6.234], [2.673, 8.957, 11.003], [2.469, 7.542, 7.273], [9.342, 5.638, 5.345], [0.778, 6.835, 11.509], [3.184, 0.955, 11.814], [9.357, 4.074, 5.792], [6.7, 7.83, 8.258], [0.802, 9.751, 7.272], [0.96, 6.663, 9.878], [0.252, 5.694, 8.754], [4.373, 0.968, 5.694], [9.897, 6.681, 7.753], [2.63, 5.498, 5.81], [8.391, 6.657, 10.126], [3.447, 0.871, 8.695], [8.327, 2.01, 12.417], [0.521, 9.907, 9.864], [5.89, 2.777, 11.625], [10.104, 5.852, 11.992], [7.42, 2.819, 6.514], [1.883, 1.278, 8.512], [2.258, 6.612, 12.161], [0.444, 3.66, 5.704], [4.423, 2.023, 8.13], [1.805, 4.212, 6.436], [0.62, 0.262, 8.512], [2.963, 0.711, 16.123], [3.784, 10.035, 7.834], [9.432, 7.019, 6.213], [6.34, 7.835, 6.68], [3.843, 0.095, 13.033], [9.867, 4.669, 9.661], [6.91, 7.07, 9.655], [6.046, 10.332, 11.865], [8.34, 2.939, 5.106], [7.462, 1.465, 7.447], [4.492, 8.076, 12.606], [3.69, 0.763, 10.303], [4.533, 3.584, 11.954], [9.021, 5.359, 10.862], [3.395, 7.603, 11.533], [3.541, 6.37, 6.858], [8.438, 3.956, 7.19], [7.587, 10.442, 9.587], [2.795, 9.296, 5.536], [7.51, 2.896, 11.404], [5.598, 9.187, 6.116], [1.565, 0.494, 12.054], [0.24, 7.899, 5.669], [1.193, 9.563, 11.251], [7.801, 3.295, 22.549], [8.918, 10.475, 19.039], [4.956, 8.594, 19.021], [8.992, 1.438, 20.933], [7.8, 10.296, 22.55], [3.962, 1.541, 23.047], [3.913, 5.059, 20.975], [1.297, 6.79, 24.142], [7.845, 1.543, 24.507], [10.329, 6.792, 22.748], [10.328, 3.292, 22.75], [7.639, 3.113, 20.188], [2.592, 5.041, 24.518], [1.297, 3.29, 24.142], [3.529, 8.587, 20.843], [5.928, 6.167, 15.248], [6.504, 1.617, 20.676], [7.844, 5.042, 24.505], [6.552, 3.29, 24.136], [6.163, 10.2, 18.706], [9.214, 5.041, 23.034], [3.071, 3.304, 20.291], [7.322, 10.319, 20.43], [8.62, 0.709, 17.078], [0.151, 1.54, 24.562], [3.274, 9.957, 18.67], [1.397, 9.274, 14.984], [5.405, 1.54, 24.568], [8.981, 6.799, 18.8], [6.292, 8.481, 20.638], [1.298, 10.29, 24.142], [0.15, 5.042, 24.564], [2.551, 6.794, 22.56], [0.846, 7.194, 19.734], [2.629, 6.615, 20.469], [8.993, 5.247, 20.917], [5.246, 5.252, 18.386], [10.327, 10.29, 22.751], [0.644, 10.113, 19.953], [9.769, 3.285, 19.525], [5.075, 10.29, 22.755], [6.551, 6.789, 24.136], [2.592, 1.544, 24.519], [5.404, 8.539, 24.567], [2.764, 9.434, 16.75], [9.215, 1.541, 23.035], [3.762, 1.469, 20.911], [2.55, 3.295, 22.559], [7.802, 6.794, 22.549], [7.572, 6.827, 20.309], [3.822, 6.781, 18.913], [2.592, 8.543, 24.516], [3.964, 8.54, 23.045], [8.881, 8.527, 20.783], [10.004, 8.607, 18.964], [5.404, 5.04, 24.567], [7.844, 8.542, 24.504], [4.567, 8.601, 16.875], [2.548, 10.426, 20.48], [10.328, 5.336, 19.394], [0.15, 8.539, 24.564], [5.075, 3.29, 22.755], [6.347, 7.116, 18.427], [6.552, 10.289, 24.137], [9.215, 8.54, 23.034], [7.001, 0.656, 16.047], [8.901, 9.008, 17.076], [1.386, 1.857, 20.398], [5.076, 6.79, 22.753], [3.962, 5.04, 23.046], [2.55, 10.296, 22.56], [6.107, 4.279, 16.957], [1.42, 1.142, 14.576], [10.281, 8.558, 15.646], [10.519, 6.901, 15.652], [10.327, 1.474, 19.574], [4.64, 3.413, 19.037], [4.731, 2.931, 15.415], [8.854, 8.682, 14.601], [0.024, 1.486, 17.825], [7.944, 0.341, 13.771], [5.736, 4.364, 14.919], [3.397, 5.084, 16.92], [2.352, 2.889, 18.206], [8.514, 9.632, 11.964], [4.774, 4.547, 13.225], [9.784, 0.686, 15.364], [5.984, 9.411, 14.266], [6.682, 4.939, 19.874], [7.685, 2.226, 18.284], [1.979, 4.048, 16.934], [0.519, 4.932, 17.489], [7.222, 3.711, 14.468], [1.601, 4.801, 20.151], [1.614, 3.277, 15.392], [6.659, 8.134, 16.027], [0.878, 8.873, 17.424], [5.463, 1.894, 17.344]]}, "notes_on_the_results": {"known_limit": "Where our DFT code holds a lanthanide's 4f shell in the core, it uses pslibrary's PAW files with an added f projector. That projector was set by agreement with VASP, so a repeat in VASP isn't wholly independent. "}, "run_times": ["melt and quench of 2 cells with the learned potential PET-MAD, 64 runs (170 atoms): 2,472 to 7,018 s each on 4 vCPUs (AMD EPYC, Intel Xeon).", "r²SCAN relaxation in our DFT code, 126 runs (170 atoms): 130 to 1,284 s each on 16 vCPUs (AMD EPYC, Intel Xeon).", "HSE06 single point in our DFT code, 4 runs (170 atoms): 498 to 1,972 s each on 16 vCPUs (AMD EPYC, Intel Xeon)."]}